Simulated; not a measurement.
{"formula": "FeTa3S6", "space_group": "P6_322", "property": "electron–phonon coupling and superconductivity", "method": {"name": "An attempt at harmonic phonons and their coupling to the electrons by linear response in r²SCAN, without spin–orbit coupling, and then at the isotropic Eliashberg equations, with an assumed μ* of 0.13, the conventional value (arXiv:cond-mat/9604124), which we take at the phonons' root mean square energy", "program": "dft", "known_error": "In our tests on 39 superconductors it gave 0.3 to 5.5 times the measured transition temperature, and typically 1.3 times, on 20 its λ was typically 1.5 times the value inferred from experiment, and a few metals that hardly superconduct, or don't, got transitions of up to 12 K."}, "notes": ["The DFT code relaxed the crystal again in r²SCAN, where its volume is 6.8% smaller, its cell's proportions change by 5% and its atoms move by up to 0.10 Å. Linear response gave its harmonic phonons and their coupling to the electrons, on a mesh that stands for a supercell 11 Å wide. The electrons' smearing of 0.4 eV, with which the phonons were calculated, can hide a weak charge-density wave. For the sums over the Fermi surface, the phonons and their coupling were interpolated onto a much denser mesh.", "With an eighth of the points on the mesh for the Fermi surface, λ comes out within 1%. The full mesh's density of states is within 3% of the converged one. The phonons' own mesh wasn't refined. At q = (0, 0, 0.5) and q = (0.5, 0, 0.5) in the reciprocal axes of the cell that is given, where a distortion would double the primitive cell, the phonons are merely interpolated, so an instability there could be missed.", "The remaining notes are on the crystal's structure and ground state.", "Without a U, r²SCAN can turn an insulating sulfide or selenide with moments into a metal, as r²SCAN did GaV₄S₈ in our tests, though most such metals had no gap in HSE06 either.", "r²SCAN can give a metal moments that are too large, or that the real one lacks, and can choose the wrong order."], "caution": "Some of these results are doubtful; see the notes after them.", "values": {"electron_phonon_coupling_lambda": null, "superconducting_temperature_K": null}, "structure": {"cell": {"a": 5.769, "c": 12.318}, "sites": [["Fe", "2c", "1/3", "2/3", 0.25], ["Ta", "2a", 0, 0, 0], ["Ta", "4f", "1/3", "2/3", 0.5018], ["S", "12i", 0, 0.3324, 0.3732]], "relaxed_in": "r²SCAN", "starting_structure": "a calculated one from the Materials Project"}, "ground_state": {"method": "r²SCAN", "program": "dft", "energy_above_hull_meV_per_atom": 0, "magnetic_order": "antiferromagnetic"}, "notes_on_the_results": {"notes": ["No value is given. The ground state has moments, which a run in PBEsol didn't keep, and this calculation is of the crystal without them.", "The run's numbers follow all the same. They may be far off.", "Coupling: λ = 0.26, with 0.46 states per eV per atom at r²SCAN's Fermi level. The density of states is averaged over much less than 0.1 eV, and a mean over that range differs from it. The phonons that couple have a logarithmic mean of 22.9 meV and a root mean square of 27.7 meV, so λ⟨ω²⟩ = 201 meV². That product goes inversely as the mass of the atoms that move, so it weighs light atoms most, and compares the strength of scattering only between crystals of like masses. The highest phonon is 52.1 meV.", "Phonons under 18.2 meV give half of λ. By wavevector, the 41% of the zone that couples most strongly gives half. The three lowest of the 60 branches give 4%. By the atoms that move, Fe gives 0.04, Ta gives 0.12 and S gives 0.09.", "Transition: the isotropic Eliashberg equations give none down to 0.1 K with an assumed repulsion of μ* = 0.13, or even 0.10.", "The coupling makes the electrons 1 + λ = 1.26 times as heavy, and with that their heat capacity over the temperature is γ = 13.55 mJ/(mol K²) per formula unit. The bands alone give a plasma energy of E = 1.7 eV and a Fermi speed of v = 0.20 × 10⁶ m/s, in the mean over directions. With no isotropic transition, no gap, penetration depth or coherence length is given.", "The Fermi level lies on a narrow peak, where the density of states is 35% above its mean over about 0.2 eV either way. The smeared phonons don't feel that peak, and scattering would wash it out, so λ may be too high. Spin–orbit coupling is left out, which may matter with Ta.", "The remaining notes are on the crystal's structure and ground state.", "A non-collinear magnetic order, of which none was calculated, is likely to be lower.", "In its magnetic order, a distortion shifts atoms by up to 0.01 Å, which is averaged out in the structure that is given."]}, "run_times": {"this_property": ["r²SCAN single point (20 atoms, 32 k-points): 12 s on 4 vCPUs (AMD EPYC).", "r²SCAN single point (20 atoms, 405 k-points): 14 s on 16 vCPUs (AMD EPYC).", "r²SCAN relaxation (20 atoms, 147 k-points, 7 steps): 16 s on 16 vCPUs (AMD EPYC).", "r²SCAN DFPT electron–phonon coupling with its ground state, Boltzmann resistivity and Eliashberg equations (20 atoms, 108 k-points, 4-point q-mesh, 2,048-point fine k- and q-mesh): 35 min on 60 vCPUs (Intel Xeon).", "Together these used 35 vCPU-hours."]}}